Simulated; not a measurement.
{"formula": "LiCe2O2S2", "space_group": "C2/m", "property": "plasma frequency and Fermi velocity", "method": {"name": "r²SCAN", "program": "The DFT code and BoltzTraP2 26.3.1", "known_error": "In our tests on 28 metals, its plasma frequencies missed the measured ones by 13% in the median and were mostly too high, most of all in the magnets Fe and FeSn, at 1.7 and 2.6 times the measured."}, "notes": ["BoltzTraP2 interpolated the bands from 1274 irreducible k-points. The sums over the Fermi surface are at 300 K, without spin–orbit coupling. The plasma frequency is Drude's, unscreened. All electrons are taken to have one mean free path λ, which isn't calculated. Correlations that make electrons heavier are left out.", "These are the figures of the magnetic order that is given, and can change much with that order.", "Where Ce's 4f states lie at the Fermi level, their correlation can make the real velocity and plasma frequency far lower.", "The remaining notes are on the crystal's structure and ground state.", "r²SCAN leaves the 4f electron of trivalent Ce at the Fermi level, which can make an insulator a metal. A partly filled 4f shell has several states in r²SCAN, and a calculation can end in one that is up to 0.1 eV per atom above the lowest.", "r²SCAN can give a metal moments that are too large, or that the real one lacks, and can choose the wrong order."], "caution": "Some of these results are doubtful; see the notes after them.", "values": {"plasma_frequency_eV": 0.32, "rms_fermi_velocity_1e5_m_per_s": 0.3, "resistivity_times_mean_free_path_1e-16_ohm_m2": 168, "lowest_plasma_frequency_eV": 0.12, "highest_plasma_frequency_eV": 0.46, "resistivity_times_mean_free_path_along_best_axis_1e-16_ohm_m2": 94.2, "resistivity_times_mean_free_path_along_worst_axis_1e-16_ohm_m2": 790, "spin_polarisation_of_current_percent": 100}, "structure": {"cell": {"a": 10.843, "b": 3.8, "c": 6.838, "beta": 121.52}, "sites": [["Li", "2a", 0, 0, 0], ["Ce", "4i", 0.192, 0, 0.7365], ["O", "4i", 0.1995, 0, 0.084], ["S", "4i", 0.4332, 0, 0.6641]], "relaxed_in": "r²SCAN", "starting_structure": "a calculated one from the Alexandria database"}, "ground_state": {"method": "r²SCAN", "program": "dft", "energy_above_hull_meV_per_atom": 33, "magnetic_order": "ferromagnetic", "kind_of_order_is_decided_in_this_method": false}, "notes_on_the_results": {"notes": ["The plasma frequency is 0.46 eV at 20° from the normal to the ab plane, 0.29 along b and 0.12 at 2° from [10−1], with a root mean square of 0.32.", "The resistivity times λ is 94.2 × 10⁻¹⁶ Ω m² at 20° from the normal to the ab plane, 167 along b and 790 at 2° from [10−1], with a harmonic mean of 168.", "The mean plasma frequency is 0.32 eV for the majority spin and 0.00 eV for the minority spin, which add in squares. In these sums the two spins have 0.73 and 0.00 states per eV and atom. With one relaxation time, the current's spin polarisation is 100%, in favour of the majority spin.", "A plasma frequency under 0.2 eV may be mostly the k-mesh's noise.", "The remaining notes are on the crystal's structure and ground state.", "The magnetic order is undecided, since the lowest states are too close to rank with confidence."]}, "run_times": {"this_property": ["r²SCAN single point with band energies, 5 runs (7 atoms, 1,024 k-points, spin-polarised): from 18 s (bands at 186 k-points) to 43 s (bands at 320 k-points) on 16 vCPUs (Intel Xeon), summing to 2.7 min.", "BoltzTraP2, band interpolation and Boltzmann transport, 3 runs (7 atoms, 4 bands): from 3 s (186 irreducible k-points) to 7 s (1,274 irreducible k-points) on 4 vCPUs (AMD EPYC), summing to 13 s.", "Together these used 44 vCPU-minutes."]}}